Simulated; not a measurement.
{"material": "amorphous Ba₀.₉Ta₀.₁O₁.₁₅ on monolayer MoTe₂", "family": "amorphous insulators on monolayer channels", "design": {"channel": "MoTe2", "host": "Ba", "guest": "Ta", "share": 0.1, "nitrogen": 0}, "what": "one cell of amorphous Ba₀.₉Ta₀.₁O₁.₁₅", "formula": "Ba38Ta4O48", "method": "Quenched from the melt with the learned potential PET-MAD, which also gave the vibrations, and relaxed with its cell in r²SCAN (our DFT code). The gap with vibrations is from one snapshot, so its difference from the gap at rest is noisy. A gap is at Γ. It passes over one filled level for every 20 anions, and up to as many empty ones that are spread over fewer than ten atoms. Our DFT code is version 0.2.0, and VASP is version 6.6.1, in our patched build r10. PET-MAD gives forces in two ways, as the gradient of its energy and by a quicker direct prediction, which needn't agree with it. This cell was quenched with the gradient, and the glasses in the method's own check against measurements with the direct forces. The optical permittivity is from r²SCAN in VASP.", "check_against_measurements": {"summary": "This method failed its check, against 20 barriers for holes by photoemission on MoS₂ and WS₂ of one or more layers. A change of insulator was 1.31 eV off (root mean square), where 0.5 was allowed and predicting no change gives 1.28. The values were 1.0 eV off, and the worst, one each of TiO₂ and ZnO, 2.5 eV. Three changes of channel on silica were 0.95 eV off, against 0.57. Six conduction edges by internal photoemission were from 0.4 eV too low to 1.4 eV too high. These figures are from before hydrogen was tethered to the anions in the melt. The channel's gap, which the barrier for electrons subtracts, is unchecked, as are the density, the permittivity and the bonds.", "properties": {}}, "caveats": ["By our own rule, a cell is partly crystallised if its cations' strongest Bragg peak is over half a perfect crystal's. Glassy ones have 0.15 to 0.4 of it, and some lie between.", "The hybrid's gaps of these glasses can miss those of real films by about 2 eV either way. Silica's is 9.9 eV against a measured 8.9 (Afanas'ev and Stesmans, 2000)."], "quench_ps": 13.8, "partly_crystallised": false, "density_g_cm3": 5.031, "optical_permittivity_zz": 3.353, "gap_ev": {"r2scan": 2.23, "hse06": 3.064, "dielectric_dependent_pbe0": 4.151, "dielectric_dependent_pbe0_with_vibrations": 4.121}, "cations": {"Ba": {"anions_around": 4.895, "median_bond_angstrom": 2.667}, "Ta": {"anions_around": 4.75, "median_bond_angstrom": 1.906}}, "largest_force_left_ev_angstrom": 0.029, "structure_from_learned_potential": {"lattice_angstrom": [[13.004, 0.0, 0.0], [0.0, 13.004, 0.0], [0.0, 0.0, 13.004]], "sites_fractional": [["Ta", 0.4945, 0.6327, 0.061], ["Ba", 0.768, 0.5675, 0.6109], ["Ba", 0.2237, 0.6327, 0.9789], ["O", 0.8327, 0.7348, 0.6805], ["Ba", 0.0903, 0.1059, 0.702], ["Ba", 0.822, 0.5913, 0.0847], ["O", 0.2646, 0.0407, 0.1241], ["O", 0.0932, 0.2754, 0.5951], ["Ba", 0.3279, 0.7689, 0.4688], ["Ba", 0.6535, 0.4078, 0.1229], ["Ba", 0.3238, 0.084, 0.9259], ["Ba", 0.0991, 0.3562, 0.8288], ["O", 0.4691, 0.1646, 0.6357], ["O", 0.9473, 0.9694, 0.1341], ["Ba", 0.084, 0.7386, 0.2837], ["Ba", 0.6548, 0.9171, 0.023], ["O", 0.0061, 0.3539, 0.3258], ["Ba", 0.8913, 0.3042, 0.6298], ["O", 0.6335, 0.5934, 0.0048], ["O", 0.4427, 0.4172, 0.7202], ["O", 0.4379, 0.8421, 0.6464], ["O", 0.4316, 0.5961, 0.9306], ["Ba", 0.8042, 0.0469, 0.5292], ["Ta", 0.9481, 0.8465, 0.0621], ["O", 0.9195, 0.7485, 0.1667], ["Ba", 0.7366, 0.7196, 0.8393], ["Ba", 0.3121, 0.5586, 0.2693], ["O", 0.6121, 0.3504, 0.4441], ["O", 0.3616, 0.2339, 0.0829], ["Ba", 0.4542, 0.8263, 0.8377], ["O", 0.2658, 0.7411, 0.2978], ["Ba", 0.7992, 0.283, 0.9041], ["Ba", 0.0635, 0.4897, 0.4486], ["O", 0.649, 0.0038, 0.1981], ["Ba", 0.0607, 0.1964, 0.3894], ["O", 0.7555, 0.1598, 0.6821], ["O", 0.6635, 0.8925, 0.7988], ["Ba", 0.3681, 0.3754, 0.9341], ["O", 0.5841, 0.3161, 0.9535], ["O", 0.1175, 0.5533, 0.2536], ["O", 0.8288, 0.8171, 0.9876], ["O", 0.3415, 0.1714, 0.3099], ["Ba", 0.6081, 0.3083, 0.6271], ["Ba", 0.8097, 0.3552, 0.3477], ["O", 0.8798, 0.457, 0.5016], ["O", 0.7626, 0.414, 0.7401], ["O", 0.6596, 0.2425, 0.2166], ["Ta", 0.2793, 0.1701, 0.1817], ["Ta", 0.1393, 0.8697, 0.9028], ["Ba", 0.8424, 0.6646, 0.364], ["O", 0.5292, 0.7716, 0.0842], ["Ba", 0.5739, 0.5375, 0.3759], ["Ba", 0.0522, 0.4068, 0.1459], ["O", 0.493, 0.0044, 0.9252], ["O", 0.2753, 0.8506, 0.9476], ["O", 0.3992, 0.591, 0.4606], ["O", 0.9864, 0.198, 0.8531], ["O", 0.6776, 0.6909, 0.4475], ["O", 0.9979, 0.9299, 0.9346], ["Ba", 0.5647, 0.1557, 0.0588], ["Ba", 0.0016, 0.7925, 0.6304], ["O", 0.9571, 0.9854, 0.6432], ["O", 0.8723, 0.1595, 0.3907], ["Ba", 0.5935, 0.0814, 0.7739], ["Ba", 0.3237, 0.2875, 0.6447], ["Ba", 0.047, 0.1071, 0.0134], ["Ba", 0.6385, 0.8108, 0.6054], ["O", 0.2596, 0.2513, 0.822], ["Ba", 0.8462, 0.9992, 0.8167], ["O", 0.5054, 0.537, 0.1721], ["O", 0.6212, 0.9829, 0.4841], ["O", 0.0188, 0.6892, 0.4608], ["Ba", 0.4369, 0.0021, 0.5292], ["O", 0.3535, 0.6619, 0.1099], ["O", 0.7424, 0.1004, 0.9681], ["Ba", 0.4218, 0.5969, 0.6566], ["O", 0.4312, 0.8888, 0.362], ["O", 0.0856, 0.7879, 0.0304], ["Ba", 0.5528, 0.1861, 0.3558], ["O", 0.1276, 0.7792, 0.7967], ["Ba", 0.3544, 0.855, 0.1741], ["O", 0.7584, 0.5335, 0.254], ["Ba", 0.597, 0.4796, 0.8405], ["O", 0.1841, 0.4467, 0.9708], ["O", 0.8615, 0.4034, 0.0519], ["Ba", 0.6088, 0.8645, 0.326], ["O", 0.1442, 0.2191, 0.1802], ["O", 0.5962, 0.6405, 0.7122], ["Ba", 0.8037, 0.1064, 0.2005], ["O", 0.1634, 0.0058, 0.8564]]}, "structure_after_r2scan": {"lattice_angstrom": [[13.301, -0.006, -0.04], [-0.006, 13.4, 0.202], [-0.04, 0.202, 12.43]], "sites_fractional": [["Ta", 0.4963, 0.6291, 0.0517], ["Ba", 0.7668, 0.5572, 0.615], ["Ba", 0.2108, 0.6242, 0.9903], ["O", 0.8391, 0.7072, 0.6933], ["Ba", 0.0828, 0.0976, 0.7001], ["Ba", 0.8258, 0.5882, 0.0881], ["O", 0.2567, 0.0379, 0.1279], ["O", 0.105, 0.2867, 0.5974], ["Ba", 0.3313, 0.7628, 0.4775], ["Ba", 0.65, 0.4114, 0.1443], ["Ba", 0.3224, 0.0839, 0.9229], ["Ba", 0.1049, 0.3422, 0.8073], ["O", 0.4665, 0.1768, 0.59], ["O", 0.9437, 0.97, 0.1427], ["Ba", 0.0878, 0.7151, 0.2655], ["Ba", 0.6458, 0.924, 0.0091], ["O", 0.026, 0.379, 0.3307], ["Ba", 0.8841, 0.2856, 0.6333], ["O", 0.637, 0.5884, 0.0092], ["O", 0.4454, 0.4053, 0.7271], ["O", 0.431, 0.8672, 0.6417], ["O", 0.4371, 0.576, 0.9261], ["Ba", 0.8038, 0.0454, 0.5229], ["Ta", 0.9409, 0.8541, 0.0652], ["O", 0.9105, 0.7533, 0.1718], ["Ba", 0.7275, 0.7241, 0.8455], ["Ba", 0.3205, 0.5615, 0.2703], ["O", 0.6262, 0.3675, 0.4458], ["O", 0.3643, 0.2225, 0.0898], ["Ba", 0.4354, 0.8344, 0.8432], ["O", 0.263, 0.7376, 0.3004], ["Ba", 0.8018, 0.2864, 0.9209], ["Ba", 0.0596, 0.4882, 0.4833], ["O", 0.6426, 0.0057, 0.1871], ["Ba", 0.0702, 0.218, 0.4014], ["O", 0.7425, 0.1481, 0.6756], ["O", 0.6677, 0.8927, 0.787], ["Ba", 0.3646, 0.3718, 0.9298], ["O", 0.6023, 0.3246, 0.9715], ["O", 0.1458, 0.5624, 0.1739], ["O", 0.8239, 0.8358, 0.9843], ["O", 0.3367, 0.1514, 0.3267], ["Ba", 0.6083, 0.3098, 0.6374], ["Ba", 0.8248, 0.3665, 0.3476], ["O", 0.8879, 0.4486, 0.5197], ["O", 0.7572, 0.3994, 0.7436], ["O", 0.6636, 0.2379, 0.2204], ["Ta", 0.2792, 0.1598, 0.19], ["Ta", 0.1355, 0.868, 0.9079], ["Ba", 0.8439, 0.682, 0.3674], ["O", 0.5277, 0.7678, 0.0389], ["Ba", 0.5808, 0.5532, 0.3846], ["Ba", 0.0627, 0.4021, 0.132], ["O", 0.4896, 0.0087, 0.9061], ["O", 0.2674, 0.8466, 0.9584], ["O", 0.4017, 0.5916, 0.4729], ["O", 0.9859, 0.1914, 0.8476], ["O", 0.6783, 0.7082, 0.443], ["O", 0.9987, 0.9331, 0.9343], ["Ba", 0.5659, 0.1599, 0.0564], ["Ba", 0.992, 0.7884, 0.6345], ["O", 0.9483, 0.9824, 0.6443], ["O", 0.8875, 0.1931, 0.4386], ["Ba", 0.5766, 0.0532, 0.7177], ["Ba", 0.3254, 0.2888, 0.629], ["Ba", 0.0514, 0.0992, 0.0186], ["Ba", 0.6158, 0.8058, 0.6032], ["O", 0.2638, 0.2416, 0.8152], ["Ba", 0.8373, 0.0087, 0.823], ["O", 0.5068, 0.5439, 0.1804], ["O", 0.6093, 0.9972, 0.487], ["O", 0.0204, 0.6789, 0.4618], ["Ba", 0.4156, 0.0101, 0.4947], ["O", 0.3627, 0.6639, 0.1035], ["O", 0.7561, 0.1062, 0.9886], ["Ba", 0.419, 0.5819, 0.6785], ["O", 0.4335, 0.8758, 0.3566], ["O", 0.0767, 0.7923, 0.0395], ["Ba", 0.5594, 0.2014, 0.3786], ["O", 0.1241, 0.7823, 0.7973], ["Ba", 0.3519, 0.8481, 0.1673], ["O", 0.7644, 0.5446, 0.2673], ["Ba", 0.6049, 0.4758, 0.8484], ["O", 0.1905, 0.4433, 0.9435], ["O", 0.8632, 0.406, 0.0715], ["Ba", 0.6109, 0.8771, 0.3289], ["O", 0.1511, 0.2172, 0.1862], ["O", 0.5923, 0.6357, 0.7084], ["Ba", 0.7947, 0.1038, 0.1898], ["O", 0.1646, 0.0014, 0.8566]]}, "run_times": ["r²SCAN and HSE06 on the channel in our DFT code, 2 runs (3 to 12 atoms): 17 to 235 s each on 16 vCPUs (AMD EPYC, Intel Xeon).", "melt and quench of the film with PET-MAD, 16 runs (135 atoms): 1,082 to 2,100 s each on 4 vCPUs (AMD EPYC, Intel Xeon).", "relaxation of the sheet on the film with PET-MAD and D3, 16 runs (171 atoms): 198 to 643 s each on 4 vCPUs (AMD EPYC, Intel Xeon).", "r²SCAN+rVV10 relaxation of the stack in our DFT code, 16 runs (171 atoms): 162 to 581 s each on 16 vCPUs (AMD EPYC, Intel Xeon).", "melt, quench and vibrations of the glass with PET-MAD, on its energy's gradient, 6 runs (90 atoms): 2,747 to 2,887 s each on 4 vCPUs (AMD EPYC).", "r²SCAN relaxation of the glass in our DFT code, 6 runs (90 atoms): 267 to 995 s each on 16 vCPUs (AMD EPYC, Intel Xeon).", "levels of the glass in our DFT code, once with HSE06 and twice with dielectric-dependent PBE0, 6 runs (90 atoms): 254 to 603 s each on 16 vCPUs (AMD EPYC, Intel Xeon)."]}